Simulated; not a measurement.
{"step": "cyclo[C(CCH)CHCH(O)CHCH]* → cyclo[C(CC)CHCH(O)CHCH]* + H*", "face": "Ru(10-11)", "about": "Part of a network of reactions for the thermal atomic layer deposition of Ru on itself. The slab was cut from the crystal at rev-vdW-DF2's lattice (a = 2.711, c = 4.276 Å), and is 6.5 Å thick, with its lowest 50% of atoms held. In rev-vdW-DF2 its surface energy is 10% above that of the lowest face that was tried, (0001). In rev-vdW-DF2's tests of this slab with Cl, CO and an adatom, a finer k-mesh than the energies' moved an energy of adsorption by up to 0.02 eV (1.0%), a wider cell (where the site was the same) by 0.008 eV (0.4%), and more held layers by 0.09 eV (4.8%), where the percentages are of those energies' mean size.", "method": "Plane-wave PAW DFT in our DFT code. rev-vdW-DF2 made the structures and vibrations, from starts that learned potentials proposed, and r²SCAN+rVV10, optB88-vdW and RPBE are single points on those structures. optB88-vdW is close kin to rev-vdW-DF2, so their agreement shows little, and RPBE has no dispersion, so it binds large fragments too weakly. A star marks what is adsorbed. Each fragment is alone in its cell on a clean face, where a film that grows is crowded and rough. Energies are electronic, with no zero-point energy unless they say so. The slab is Ru56, with its lowest 28 atoms held, in a cell of 0.93 nm² by 22.5 Å, with a dipole correction. Its k-mesh is 2×2 shifted for structures and 3×3 for energies, which are extrapolated from a Gaussian smearing of 0.2 eV. Each energy had a search for lower electronic states. rev-vdW-DF2's also tested for a magnet, and the other methods have spin only where it found one. Wavenumbers are with the slab held still, so by the reduced mass the stretch of a bond to one of its atoms is too low, by up to about half where that atom is much the lighter. Reactants and products are each at their lowest found, and apart, from runs that aren't among those timed here. Atoms count as bonded within 1.22 times the sum of their covalent radii plus 0.1 Å, and hollows of different stacking aren't told apart.", "search": "The learned potential PET-MAD began 18 scans and 40 guesses with the bonds half made, and refined the lowest, which it also tried at 24 other places. Another learned potential climbed from 32 copies of the lowest tops. DFT tried 2 of the lowest paths, and a lower one may exist. Moves between sites and conformers are taken to be faster than the step. One calculator jumped between all these structures, which is the likely cause of any warning on its trajectory's energy.", "known_errors": ["Against 15 barriers of small molecules on Ru, Rh, Ir and NiAl, derived from measurements (three are those of functionals that match molecular beams, one of them RPBE), the mean absolute error was 0.41 eV (46% of the mean size) in rev-vdW-DF2, 0.50 (55%) in r²SCAN+rVV10, 0.35 (39%) in optB88-vdW and 0.16 (18%) in RPBE. On average rev-vdW-DF2 put the 7 from the gas 0.56 eV (77%) too low, the 5 splittings on the surface 0.29 eV (31%) too low and the 3 recombinations 0.28 eV (22%) too high. In rev-vdW-DF2, 29 differences between them of over 0.2 eV (0.87 on average) were 58% off, and 86% had the right sign. So rev-vdW-DF2 missed our pass mark (0.2 eV and 25%, with differences under 50% off and 85% right in sign). RPBE met it. Trends between faces are barely tested. No measured case had a halogen, a precursor or a large ligand, or was on Mo or a silicide.", "A random 162 steps were searched again on PET-MAD alone, about three times as hard and from another seed. In rev-vdW-DF2 its top was over 0.1 eV lower (about 14% of a typical barrier) in 24, and that much higher in 11. Only 10 of the lower ones were converged saddles that lead to the products, and those were at most 0.5 eV lower.", "As a test of the program alone, VASP made r²SCAN+rVV10 single points on the same structures for 1099 steps of smaller fragments without spin. Its barriers differed from our DFT code's by a mean 0.004 eV (0.6% of their mean size), and by at most 0.03."], "outcome": "The top is a saddle that was converged on DFT's forces, with a negative curvature along its mode. DFT relaxations from its two sides gave the structures before and after it. Those could stop at 0.05 eV/Å, so either may be a shelf and no true minimum.", "top_above_the_reactants_eV": {"rev-vdW-DF2": 0.71, "r²SCAN+rVV10": 0.71, "optB88-vdW": 0.76, "RPBE": 0.82, "range": "0.11 eV, 15% of their mean size (0.05 eV without RPBE)"}, "reaction_energy_eV": {"rev-vdW-DF2": -0.1, "r²SCAN+rVV10": -0.17, "optB88-vdW": -0.04, "RPBE": -0.01, "range": "0.16 eV, of values near zero (0.13 eV without RPBE)", "signs": "too near zero to tell"}, "rates": {"about": "By transition-state theory, at kT/h over the highest in free energy of the top and the two sides, with no tunnelling, diffusion or count of equivalent paths. Where two fragments meet, a constant is per site, and is to be multiplied by both coverages. The adsorbate's atoms vibrate harmonically on a rigid slab, with imaginary modes and those under 50 cm⁻¹ raised to that, which understates the entropy of what is loosely bound.", "°C": [200, 300, 400], "forward": {"rev-vdW-DF2_zero_point_change_to_the_top_eV": -0.13, "rev-vdW-DF2_prefactor_over_the_top_at_300_°C_per_s": "8.4e+12", "log10_rate_constant_per_s": {"rev-vdW-DF2": [6.7, 7.9, 8.7], "r²SCAN+rVV10": [6.7, 7.8, 8.6], "optB88-vdW": [6.2, 7.4, 8.3], "RPBE": [5.5, 6.8, 7.8], "range": [1.2, 1.1, 0.9], "range_without_RPBE": [0.5, 0.5, 0.4]}}, "backward": {"rev-vdW-DF2_zero_point_change_to_the_top_eV": -0.02, "rev-vdW-DF2_prefactor_over_the_top_at_300_°C_per_s": "9.5e+12", "log10_rate_constant_per_s": {"rev-vdW-DF2": [4.5, 6.1, 7.1], "r²SCAN+rVV10": [3.7, 5.4, 6.6], "optB88-vdW": [4.6, 6.1, 7.2], "RPBE": [4.2, 5.8, 6.9], "range": [0.9, 0.7, 0.6], "range_without_RPBE": [0.9, 0.7, 0.6]}}}, "in_rev-vdW-DF2": {"apart": {"cyclo[C(CCH)CHCH(O)CHCH]*": "C to 3 Ru; C to 2 Ru; C to 1 Ru (×4); O to 2 Ru", "cyclo[C(CC)CHCH(O)CHCH]*": "C to 4 Ru; C to 2 Ru; C to 1 Ru (×4); O to 2 Ru", "H*": "H to 3 Ru"}, "along_the_path": {"before": {"eV_against_the_top_on_the_structures_mesh": -0.56, "parting_C1–H2_Å": 1.1, "bonded": "C to 2 Ru (×2); C to 1 Ru (×4); O to 2 Ru"}, "top": {"eV_against_the_top_on_the_structures_mesh": 0.0, "parting_C1–H2_Å": 1.54, "bonded": "C to 4 Ru; H to 1 Ru; C to 2 Ru; C to 1 Ru (×4); O to 2 Ru"}, "after": {"eV_against_the_top_on_the_structures_mesh": -0.7, "parting_C1–H2_Å": 3.11, "bonded": "C to 4 Ru; H to 2 Ru; C to 2 Ru; C to 1 Ru (×4); O to 2 Ru"}}, "at_the_top": {"bonds_to_the_slab_Å": {"C1–Ru(s)": [2.06, 2.1, 2.33, 2.44], "H2–Ru(s)": [1.69], "C3–Ru(s)": [2.06, 2.17], "C4–Ru(s)": [2.18], "C5–Ru(s)": [2.27], "C7–Ru(s)": [2.17], "O11–Ru(s)": [2.08, 2.1], "C12–Ru(s)": [2.15]}, "own_bonds_Å": {"C1–C3": 1.39, "C3–C4": 1.45, "C4–C5": 1.45, "C5–C7": 1.48, "C7–C9": 1.53, "C9–O11": 1.45, "C4–C12": 1.49, "C9–C12": 1.53}, "bader_charge_e": -1.51, "bader_charges_e": {"C1": -0.38, "C3": -0.3, "C4": -0.05, "C5": -0.14, "C7": -0.14, "C9": 0.45, "O11": -0.97, "C12": -0.14}, "work_function_eV": {"clean": 5.2, "with_it": 4.52}, "d_band_centre_of_the_bonded_atoms_when_clean_eV": -1.38, "largest_move_of_a_slab_atom_Å": 0.14, "wavenumbers_cm-1": "836i 163 186 252 327 332 347 367 416 448 476 484 530 546 594 619 660 698 768 832 854 901 919 928 958 1023 1072 1163 1174 1229 1245 1263 1289 1389 1718 2840 3020 3026 3061", "structure_Å": "C1 0.00 0.00 0.99; H2 0.92 -1.15 1.45; C3 -1.27 0.16 1.54; C4 -2.39 -0.65 1.96; C5 -2.42 -2.10 2.04; H6 -1.64 -2.69 2.53; C7 -3.83 -2.53 1.90; H8 -4.11 -3.47 2.39; C9 -4.69 -1.31 2.22; H10 -4.97 -1.29 3.30; O11 -5.98 -1.30 1.54; C12 -3.79 -0.14 1.85; H13 -3.99 0.82 2.34; Ru(s) 1.04 1.37 -0.20; Ru(s) 1.02 -1.31 -0.23; Ru(s) -1.63 1.54 0.04; Ru(s) -1.64 -1.36 0.04; Ru(s) -3.88 -2.71 -0.26; Ru(s) -6.44 0.10 0.08; Ru(s) -6.49 -2.71 0.08; Ru(s) -3.87 0.09 -0.28"}}, "run_times": ["a search for a fragment's poses with the learned potential PET-MAD (69 atoms): 662 s on 16 vCPUs (Intel Xeon).", "a search for a step's saddles with the learned potential PET-MAD (69 atoms): 489 s on 16 vCPUs (Intel Xeon).", "rev-vdW-DF2 search for a saddle and its ends in our DFT code, with the learned potential PET-MAD choosing the steps (69 atoms): 870 s on 16 vCPUs (Intel Xeon).", "rev-vdW-DF2 relaxation of a slab in our DFT code (56 atoms): 27 s on 16 vCPUs (AMD EPYC).", "rev-vdW-DF2 single point on a slab in our DFT code, with a search for lower electronic states, 3 runs (56 to 69 atoms): 19 to 233 s each on 16 vCPUs (AMD EPYC).", "r²SCAN+rVV10 single point on a slab in our DFT code, with a search for lower electronic states, 2 runs (56 to 69 atoms): 134 to 198 s each on 16 vCPUs (AMD EPYC, Intel Xeon).", "optB88-vdW single point on a slab in our DFT code, with a search for lower electronic states, 2 runs (56 to 69 atoms): 41 to 45 s each on 16 vCPUs (AMD EPYC).", "RPBE single point on a slab in our DFT code, with a search for lower electronic states, 2 runs (56 to 69 atoms): 65 to 112 s each on 16 vCPUs (Intel Xeon).", "searches for saddles and their ends with a learned potential, and not DFT (69 atoms): 27 s on one shared H100.", "rev-vdW-DF2 force constants of an adsorbate by finite differences in our DFT code, 3 runs (69 atoms): 302 to 447 s each on 16 vCPUs (AMD EPYC, Intel Xeon)."]}